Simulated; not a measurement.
{"formula": "CaPd9Sn2", "space_group": "P4/mmm", "property": "Bader charges", "method": {"name": "r²SCAN, with Bader's analysis of the density", "program": "our DFT code", "known_error": "In our tests on over 100 crystals, our DFT code's and VASP's mean charges of an element differed by 0.01 e in the median, and by about 0.3 e at most, in perchlorates, where our DFT code's match a calculation with all the electrons."}, "notes": ["Sites are numbered by element in the order of the structure's list, and are given only where an element's atoms differ by 0.05 e or more.", "A Bader charge is not an oxidation state: in a salt it's usually smaller, and in an alloy it also counts how the atoms share the space.", "Our own script averages the atoms' charges, and gives any maximum of the density on a bond between two like atoms of a non-metal or metalloid to those atoms.", "Electrons between the atoms, as in an electride, count as an atom's unless the density has a maximum there.", "The values leave out spin–orbit coupling."], "values": {"mean_charges_e": {"Ca": 1.33, "Pd": -0.35, "Sn": 0.89}, "charges_of_unlike_sites_e": {"Pd1": -0.5, "Pd2": -0.29, "Pd3": -0.26, "Pd4": -0.38}, "mean_basin_volumes_Å3": {"Ca": 11.4, "Pd": 17.2, "Sn": 15.4}}, "structure": {"cell": {"a": 4.05, "c": 11.997}, "sites": [["Ca", "1a", 0, 0, 0], ["Pd", "1c", 0.5, 0.5, 0], ["Pd", "2e", 0, 0.5, 0.5], ["Pd", "2h", 0.5, 0.5, 0.337], ["Pd", "4i", 0, 0.5, 0.1763], ["Sn", "2g", 0, 0, 0.3351]], "relaxed_in": "r²SCAN", "starting_structure": "a calculated one from the Alexandria database"}, "ground_state": {"method": "r²SCAN", "program": "our DFT code", "energy_above_hull_meV_per_atom": 21, "magnetic_order": "none"}, "run_times": {"this_property": ["Our DFT code, r²SCAN single point with Bader charges (12 atoms, 432 k-points): 24 s on 4 vCPUs (AMD EPYC)."]}}